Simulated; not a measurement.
{"formula": "MgTi3Zn4", "space_group": "Pmmm", "property": "orbital make-up of the electronic states", "method": {"name": "r²SCAN, with Löwdin's projections of the states", "program": "our DFT code", "known_error": "In our tests on 61 crystals, our DFT code and VASP agreed within 0.05 eV on a centre and 1 point on a share nine times in ten, but another choice of orbitals often changes a share by 10 to 60% of itself, and typically moves a centre by 0.1 eV, or by 0.3 for an early metal's d and 0.7 for a metal's p."}, "notes": ["Our DFT code projects the states on free atoms' orbitals, made orthogonal by Löwdin's method, and our own script averages over energy, so counts and shares are approximate.", "A shell's centre is the mean energy of the middle 80% of its filled states, over all its element's atoms, and its marks are the means around their 10% and 90% points. Its count includes its share of the bonds, so a formally empty shell has one too.", "In our tests against measurement (in arXiv:1505.05245 and arXiv:2007.11150), r²SCAN put the d states of Zn and Cd 1.6 to 3.2 eV too high.", "Energies are from the Fermi level, and states are counted down to −17 eV. A shell may have gaps between its marks, so its centre is a mean and needn't be a level. Weight in a distant band can pull a mark far out, and the centre too.", "Densities of states are of both spins, and are converged to about 5%, except beside narrow peaks and in dips. Those at the Fermi level are averaged over about 0.1 eV, so beside a steep edge they take in its tail.", "The rest of the states lies in shells that aren't named, such as most elements' outer s, or in no orbital, as between the atoms. Most metals' empty p shells aren't projected on, so their neighbours' counts and shares take in part of that weight.", "The remaining notes are on the crystal's structure and ground state.", "r²SCAN can give a metal moments that are too large, or that the real one lacks, and can choose the wrong order."], "structure": {"cell": {"a": 3.266, "b": 4.37, "c": 8.774}, "sites": [["Mg", "1a", 0, 0, 0], ["Ti", "1c", 0, 0, 0.5], ["Ti", "2r", 0, 0.5, 0.2533], ["Zn", "1f", 0.5, 0.5, 0], ["Zn", "1h", 0.5, 0.5, 0.5], ["Zn", "2s", 0.5, 0, 0.2537]], "relaxed_in": "r²SCAN", "starting_structure": "a calculated one from the Alexandria database"}, "values": {"filled_shells": {"Ti 3d": {"electrons_per_atom": 3.2, "centre_eV": -1.48, "lower_mark_eV": -4.5, "upper_mark_eV": -0.4}, "Zn 3d": {"electrons_per_atom": 9.9, "centre_eV": -7.48, "lower_mark_eV": -7.7, "upper_mark_eV": -7.2}}, "states_at_the_fermi_level_per_eV_per_atom": 0.37, "mean_states_per_eV_per_atom_in_ranges_from_the_fermi_level": {"−1.5 to 0 eV": 0.68, "−0.3 to 0 eV": 0.31, "0 to 0.3 eV": 0.61, "0 to 1.5 eV": 0.87}, "shares_at_the_fermi_level_percent": {"Ti 3d": 81, "Zn 3d": 1, "the rest": 18}, "states_at_the_fermi_level_per_eV_per_atom_of_its_element": {"Ti 3d": 0.81, "Zn 3d": 0.01}}, "ground_state": {"method": "r²SCAN", "program": "our DFT code", "energy_above_hull_meV_per_atom": 53, "magnetic_order": "antiferromagnetic"}, "notes_on_the_results": {"notes": ["Within 1.5 eV of the Fermi level the density of states, per eV and atom and averaged over about 0.1 eV, is highest (1.22) at the upper end of that range. Within 1.5 eV of the Fermi level it is lowest (0.29) at −0.10 eV."]}, "run_times": {"this_property": ["Our DFT code, r²SCAN single point with density of states (16 atoms, 176 k-points, 1,280-point k-mesh for the density of states, spin-polarised): 58 s on 16 vCPUs (AMD EPYC)."]}}